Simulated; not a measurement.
{"formula": "La10Si8O3", "space_group": "P6/mmm", "property": "plasma frequency and Fermi velocity", "method": {"name": "r²SCAN", "program": "The DFT code and BoltzTraP2 26.3.1", "known_error": "In our tests on 28 metals, its plasma frequencies missed the measured ones by 13% in the median and were mostly too high, most of all in the magnets Fe and FeSn, at 1.7 and 2.6 times the measured."}, "notes": ["BoltzTraP2 interpolated the bands from 660 irreducible k-points. The sums over the Fermi surface are at 300 K, without spin–orbit coupling. The plasma frequency is Drude's, unscreened. All electrons are taken to have one mean free path λ, which isn't calculated. Correlations that make electrons heavier are left out."], "caution": "Some of these results are doubtful; see the notes after them.", "structure": {"cell": {"a": 10.981, "c": 4.679}, "sites": [["La", "1a", 0, 0, 0], ["La", "3g", 0.5, 0, 0.5], ["La", "6l", 0.2097, 0.4194, 0], ["Si", "2d", "1/3", "2/3", 0.5], ["Si", "6k", 0.2173, 0, 0.5], ["O", "3f", 0.5, 0, 0]], "relaxed_in": "r²SCAN", "starting_structure": "a measured one from the Crystallography Open Database"}, "values": {"plasma_frequency_eV": 1.93, "rms_fermi_velocity_1e5_m_per_s": 2.61, "resistivity_times_mean_free_path_1e-16_ohm_m2": 37.8, "lowest_plasma_frequency_eV": 1.71, "highest_plasma_frequency_eV": 2.31, "resistivity_times_mean_free_path_along_best_axis_1e-16_ohm_m2": 32.3, "resistivity_times_mean_free_path_along_worst_axis_1e-16_ohm_m2": 41.2}, "ground_state": {"method": "r²SCAN", "program": "dft", "energy_above_hull_meV_per_atom": 8, "magnetic_order": "none"}, "notes_on_the_results": {"notes": ["The plasma frequency is 1.71 eV in the ab plane and 2.31 along c, with a root mean square of 1.93.", "The resistivity times λ is 41.2 × 10⁻¹⁶ Ω m² in the ab plane and 32.3 along c, with a harmonic mean of 37.8.", "A check of the slopes at some points suggests that the interpolation makes the plasma frequency about 4% too low."]}, "run_times": {"this_property": ["r²SCAN single point with band energies, 9 runs (21 atoms, 144 k-points): from 13 s (bands at 30 k-points) to 96 s (bands at 320 k-points) on 16 vCPUs, summing to 8.3 min.", "BoltzTraP2, band interpolation and Boltzmann transport, 5 runs (21 atoms, 8 bands): from 3 s (30 irreducible k-points) to 7 s (660 irreducible k-points) on 4 vCPUs (Intel Xeon), summing to 20 s.", "Together these used 2.2 vCPU-hours."]}}